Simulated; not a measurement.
{"formula": "Au4In3", "space_group": "I4/mmm", "property": "relaxed structure and formation energy", "method": {"name": "r²SCAN", "program": "dft", "known_error": "On alloys and other crystals with few anions or none in our tests, it missed measured formation enthalpies by 0.05 eV per atom and volumes by 1.5% on average. Its competing phases and elements may have used any of our builds. Put on one zero, their energies agreed within 0.13 meV per atom in nine of ten, but about one magnetic run in fifty ended in another state."}, "notes": ["A learned potential took the relaxation's first steps, and DFT finished it. No distortion of lower symmetry was looked for, except any that an order of spins or orbitals brings, so the crystal may be unstable against one.", "The values with spin–orbit coupling rest on a further run, with no atom moved. All the others leave it out.", "The hull is built from a list of measured and predicted phases of these elements, in the same method. Most of those were relaxed by a learned potential and then loosely by DFT, which in a few left the potential's cell as it was.", "In our tests the cohesive energies of 22 transition metals missed by 0.4 eV per atom on average, and a compound carries its elements' errors in proportion.", "The states at the Fermi level are averaged over about 0.1 eV.", "A label such as Au1 counts that element's sites, in the structure's order.", "The formation energy is relative to fcc Au and tetragonal In.", "Our list of phases has no other structure of this formula, so none was compared."], "values": {"formation_energy_eV_per_atom": -0.175, "energy_above_hull_meV_per_atom": 65, "cohesive_energy_eV_per_atom": 3.16, "band_gap_eV": 0.0, "states_at_fermi_level_per_eV_per_atom": 0.27, "unenhanced_sommerfeld_coefficient_mJ_per_K2_per_mol_of_atoms": 0.63, "density_g_per_cm3": 13.22, "volume_Å3_per_atom": 20.32, "magnetic_order": "none", "formation_energy_with_spin_orbit_eV_per_atom": -0.174, "band_gap_with_spin_orbit_eV": 0.0, "states_at_fermi_level_with_spin_orbit_per_eV_per_atom": 0.26, "dimensions_of_bonding": 3, "is_polar": false, "nearest_neighbours_Å": {"Au–In": 2.68}, "neighbours": {"Au1": "6 In (1 at 2.85, 1 at 2.91 and 4 at 2.92 Å) and 4 Au at 3.11 Å", "Au2": "5 In (1 at 2.68 and 4 at 3.02 Å) and 5 Au (1 at 2.70 and 4 at 3.11 Å)", "In1": "10 Au (2 at 2.91 and 8 at 3.02 Å)", "In2": "6 Au (1 at 2.68, 1 at 2.85 and 4 at 2.92 Å) and 4 In at 3.20 Å"}, "lowest_mixture_of_other_formulas": [{"formula": "AuIn", "space_group": "Cmcm", "share_of_atoms": 0.735, "formation_energy_eV_per_atom": -0.28, "structure_is_from": "our own calculations"}, {"formula": "Au10In3", "space_group": "P6_3/m", "share_of_atoms": 0.265, "formation_energy_eV_per_atom": -0.131, "structure_is_from": "the Materials Project"}], "energy_above_that_mixture_meV_per_atom": 65}, "structure": {"cell": {"a": 3.812, "c": 19.573}, "sites": [["Au", "4e", 0, 0, 0.1485], ["Au", "4e", 0, 0, 0.431], ["In", "2a", 0, 0, 0], ["In", "4e", 0, 0, 0.2942]], "relaxed_in": "r²SCAN", "before_relaxation": {"source": "a calculated one from the Alexandria database", "space_group": "I4/mmm", "cell": {"a": 3.845, "c": 19.824}, "sites": [["Au", "4e", 0, 0, 0.1477], ["Au", "4e", 0, 0, 0.4308], ["In", "2a", 0, 0, 0], ["In", "4e", 0, 0, 0.2938]]}}, "notes_on_the_results": {"notes": ["The relaxed crystal is itself among the listed phases, one from Alexandria.", "No lower state came from starting with parallel spins."]}, "run_times": {"relaxation_and_ground_state": ["The learned potential PET-MAD, first guess at the structure, which DFT may not use (7 atoms): 14 s on 4 vCPUs (AMD EPYC).", "r²SCAN single point, 5 runs (7 atoms): from 6 s (72 k-points, spin-polarised) to 15 s (243 k-points, spin-polarised, light settings) on 4 vCPUs, summing to 46 s.", "r²SCAN relaxation (7 atoms, 256 k-points, 5 steps): 16 s on 4 vCPUs (Intel Xeon).", "r²SCAN relaxation (7 atoms, 675 k-points, 5 steps): 13 s on 16 vCPUs (AMD EPYC).", "r²SCAN single point with band energies (7 atoms, 324 k-points, bands at 157 k-points): 20 s on 4 vCPUs (AMD EPYC).", "r²SCAN single point with density of states (7 atoms, 144 k-points, 1,152-point k-mesh for the density of states): 13 s on 4 vCPUs (AMD EPYC).", "r²SCAN+SOC single point with density of states (7 atoms, 144 k-points, 1,152-point k-mesh for the density of states): 15 s on 16 vCPUs (AMD EPYC).", "Together these used 15 vCPU-minutes."]}}